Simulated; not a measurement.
{"material": "amorphous Sc₀.₈Mg₀.₂O₁.₄ on 4H-SiC", "family": "amorphous insulators on GaN and silicon carbide", "design": {"channel": "4H-SiC", "host": "Sc", "guest": "Mg", "share": 0.2, "nitrogen": 0}, "what": "band alignment of amorphous Sc₀.₈Mg₀.₂O₁.₄ on 4H-SiC(0001)", "method": "The line-up is the mean of 9 stacks in r²SCAN, and the insulator's edges are the median of 5 vibrating cells in dielectric-dependent PBE0. All were quenched with the learned potential PET-MAD. The channel's edges are HSE06's, with spin–orbit coupling. The code is our DFT code, but for the channel's lattice and spin–orbit shift and the permittivity, which are VASP's. The interfaces are abrupt, with no interlayer. A stack has a gap if r²SCAN gives it over 0.3 eV at its one k-point. The others are averaged in, and the barriers are unsound if they are the majority. VASP is version 6.6.1, in our patched build r9 for the channel, and our patched build r10 for the permittivity. Stacks and cells of the glass are tested by their structures, with limits of our own, and those that fail are left out of the means. A stack fails if no chain of bonds leads through its insulator, if it holds a molecule of N₂, or if it partly crystallised. A cell of the glass fails for either of the last two reasons, and also counts as partly crystallised if neighbouring cations' bond-order vectors q₆ overlap by over 0.5 on average. One with a bond between two anions is also run in r²SCAN on 2×2×2 k-points, and fails unless it has a gap of at least 0.5 eV there. Any that fail several tests are counted under only one. The method's own check against measurements was made without these tests. PET-MAD gives forces in two ways, as the gradient of its energy and by a quicker direct prediction, which needn't agree with it. The glass alone was quenched with the gradient. The stacks, and the glasses in the method's own check against measurements, were quenched with the direct forces. On average, the middles of the stacks' films are 82% as dense as the glass. The optical permittivity is from r²SCAN in VASP.", "check_against_measurements": {"summary": "Barriers for holes were compared with 18 photoemission values from three groups, mostly of simple oxides on GaN. A change of insulator within one group's values was 0.63 eV off, against 1.03 eV for predicting no change, but among the metal oxides alone it was hardly better than predicting no change. Barriers for electrons failed the same check (1.6 eV off, no better than no change), and oxynitrides, the interface's own dipole and the other properties are unchecked.", "properties": {"barrier for holes": {"bar": "missed, with an error in a change of 0.63 eV, where 0.5 was allowed and predicting no change gives 1.03", "least_change_taken_as_resolved": "0.65 eV"}}, "failed": {"barrier for electrons": "an error in a change of 1.63 eV, against a bar of 0.50 and 1.60 for predicting no change"}}, "known_limit": "Against 12 measured cases on GaN and SiC, ten of this method's conduction edges were within about 0.8 eV, as often high as low. MgO's was about 3 eV too low, and that of an oxide of Al and Ti 1.5 eV too high. So a change in the barrier for electrons between insulators was no better than predicting none.", "caveats": ["By our own rule, a cell is partly crystallised if its cations' strongest Bragg peak is over half a perfect crystal's. Glassy ones have 0.15 to 0.4 of it, and some lie between.", "The hybrid's gaps of these glasses can miss those of real films by about 2 eV either way. Silica's is 9.9 eV against a measured 8.9 (Afanas'ev and Stesmans, 2000), and MgO's barriers on GaN are 2.3 eV for holes and 0.1 for electrons, against a measured 1.2 and 2.8 (Supardan and colleagues, 2019)."], "percent_of_stacks_with_a_gap": 100.0, "channel_gap_ev": 3.137, "values": {"electron_barrier_ev": 0.738, "hole_barrier_ev": 2.161, "insulator_gap_ev": 6.036, "density_g_cm3": 3.576, "optical_permittivity": 3.967}, "standard_errors_of_sampling": {"electron_barrier_ev": 0.127, "hole_barrier_ev": 0.123, "insulator_gap_ev": 0.05, "density_g_cm3": 0.028, "optical_permittivity": 0.022}, "tests_of_the_structures": {"stacks": {"calculated": 10, "passed": 9, "partly_crystallised": 1}, "cells_of_the_glass": {"calculated": 6, "passed": 5, "partly_crystallised": 1}}, "definitions": "The barrier for holes is the channel's valence edge less the insulator's, and that for electrons is the insulator's conduction edge less the channel's. By our own rule, the glass's valence edge passes over one filled level for every 20 anions, which in oxides usually puts it 0.2 to 0.7 eV under the highest, and with nitrogen can put it further. Its conduction edge passes over up to as many empty levels that are spread over fewer than ten atoms.", "run_times": ["r²SCAN and HSE06 on the channel's crystal in our DFT code (8 atoms): 8 s on 16 vCPUs (Intel Xeon).", "melt and quench of the insulator on the channel with PET-MAD, 10 runs (288 atoms): 743 to 9,118 s each on 16 vCPUs (AMD EPYC, Intel Xeon).", "r²SCAN relaxation of the stack in our DFT code, 10 runs (384 atoms): 229 to 581 s each on 16 vCPUs (AMD EPYC, Intel Xeon).", "melt, quench and vibrations of the glass with PET-MAD, on its energy's gradient, 6 runs (108 atoms): 2,770 to 3,437 s each on 4 vCPUs (AMD EPYC).", "r²SCAN relaxation of the glass in our DFT code, 6 runs (108 atoms): 99 to 221 s each on 16 vCPUs (AMD EPYC, Intel Xeon).", "levels of the glass in our DFT code, once with HSE06 and twice with dielectric-dependent PBE0, 6 runs (108 atoms): 236 to 612 s each on 16 vCPUs (AMD EPYC, Intel Xeon)."]}